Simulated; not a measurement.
{"property": "core-level binding energies and their shifts (XPS)", "surface": "bare TiN(100)", "species": "NH3 (ammonia), adsorbed whole. Its N is bonded to 1 Ti of the surface.", "structure_from": "r²SCAN+rVV10 in our DFT code relaxed it, after a search with a learned potential. It's the lowest structure found in which the adsorbate stays whole, and its reactions, which may lead lower, weren't searched for. In that functional it lies at -0.94 eV from the clean slab and the free adsorbate.", "series": ["Core levels after adsorption of the hydrides of C, N, O and F on bare TiN(100), changing the element", "Core levels after adsorption of the hydrides of group 15 on bare TiN(100), changing the element", "Core levels after adsorption of ammonia and the methylamines on bare TiN(100), changing the number of methyl groups", "Core levels after adsorption of ammonia and the primary amines, RNH2, on bare TiN(100), changing the group R", "Core levels after adsorption of NHx on bare TiN(100), changing the number of H", "Core levels after adsorption of NH3 on the bare (100) faces of cubic nitrides and carbides, changing the compound", "Core levels after adsorption of NH3 on the metals, nitrides and oxides that meet in selective deposition, changing the surface"], "slab": "The slab was cut from the bulk crystal, with 4 atomic layers. The lowest 2 are held at the bulk's places. Here its cell has 52 Ti, 53 N and 3 H in all, on 1.16 nm², which makes 0.86 of the added species per nm².", "definition": "A binding energy is the energy that takes one electron out of that atom's core shell, with the other electrons relaxed and the nuclei held, as in the main line of an X-ray photoelectron spectrum (XPS). It counts from the Fermi level. For a shift from a gas, the clean face's work function is added. A shift is this line less the other, so that a positive one is a higher binding energy. Its initial-state part is the change in the depth of the shell's Kohn–Sham level without a hole, and its final-state part is the rest, which is negative where the hole is better screened. Satellites, multiplets and vibrations are left out.", "method": "Plane-wave PAW DFT in VASP 6.6.1, in r²SCAN, RPBE and PBEsol, all on that one structure, with a cutoff of 450 eV, real-space projectors, Gaussian smearing of 0.15 eV, a Γ-centred 3×3 mesh, and the Coulomb kernel cut off across the vacuum. The PAW files are Ti_sv, N_GW and H. Each energy is the difference of two self-consistent total energies, with and without the hole (ΔSCF). The hole is spherical and has no spin, and the rest of the core is frozen. The runs have no spin. The electron goes to the Fermi level. Our own classical correction, for a charge and its mirror image with the calculated dipole, takes out the repulsion of the hole's periodic images. Charges are Bader's, from critic2, and count the hole's own. They're only a rough guide to a shift, since a hole makes its atom's basin swell, and the border between two atoms of one element moves easily. So a species' gain of Bader electrons overstates what the hole draws from the slab, most of all where its atom is bonded to the surface. A bond here is a distance within about 0.4 Å of the sum of two covalent radii.", "scale": "The calculation gives only differences, so each functional is made to match one measured line of each element, which no shift depends on: N 1s at 405.52 eV in NH3 gas (as given by Jana and Herbert, 2023); Ti 2p3/2 at 453.8 eV from the Fermi level in titanium (as given by the X-Ray Data Booklet).", "known_errors": "Our lab check was on faces of metals, clean and with atoms or small molecules. r²SCAN missed 19 measured shifts of the substrate's own top atoms by 0.07 eV on average, or 20% of their mean size (RPBE by 0.06 eV and PBEsol by 0.06 eV), and by 0.1 at most, and had the right sign in 15 of the 15 of 0.2 eV or more. It missed 34 binding energies by 0.20 eV on average, or 0.05% (RPBE by 0.26 eV and PBEsol by 0.27 eV), and by 0.7 at most. In a change of those from one species or surface to another it missed by 0.29 eV, or 23% of the changes' mean size. That met our own marks. It had no case like this one, with such a species on this sort of substrate, so these values' errors may be larger. The scale of Ti is set in a metallic crystal, and carries over to other materials less well. On such scales r²SCAN's binding energies of gases were off from measurements by -0.1 to +0.1 eV for Sn, -1.2 to -0.3 eV for Ti, -1.1 to -0.3 eV for Cr, +0.3 to +0.4 eV for Fe and +0.2 to +0.9 eV for Co (at most 0.3%), and no other element was tested. A distance between such a line and another element's has that error too, and shifts between like compounds should be surer. On the molecules by which we chose the PAW files, r²SCAN's shifts differed on average from those of all-electron PySCF, whose whole core relaxes, by 0.04 eV for N (1%; 8 molecules; 0.02 eV in the final-state part alone) and 0.09 eV for Ti (3%; 3 molecules; 0.10 eV in the final-state part alone). In tests on Al, Cu or Ru, a line moved by 0.02 eV on average and 0.07 at most with the holes twice as far apart, at the same coverage (6 holes, in PBEsol); by 0.01 eV on average and 0.02 at most with a finer k-mesh (6 holes, in PBEsol); by 0.04 eV on average and 0.14 at most with a cutoff of 600 eV and exact projectors (6 holes, in r²SCAN). At the top of a tall species the holes' distance moved one by 0.11 eV. No thicker slab of a metal was tested. No shift of a surface species from a free molecule was checked against measurements, and such a one also has the error of the face's vacuum level. The lines are for this coverage, and include the field of the species in the other cells. In three PBEsol tests outside metals, a quarter of the coverage moved a line by 0.14 to 0.37 eV, or 14 to 27% of the species' change to the vacuum level. A line also depends on its structure: bonds 0.02 Å shorter moved one molecule's Hf 4f by 0.22 eV.", "substrate": {"about": "Its own lines are of a hole in a supercell of 128 atoms of the bulk crystal, at the slab's calculated lattice. The scales' crystals have lattices of their own, so even a pure metal's line can differ a little from the one that sets its scale.", "binding_energy_eV": {"Ti 2p3/2": {"r²SCAN": 454.73, "RPBE": 454.75, "PBEsol": 454.76}, "N 1s": {"r²SCAN": 397.22, "RPBE": 397.22, "PBEsol": 397.43}}, "clean_face's_work_function_eV": {"r²SCAN": 2.71, "RPBE": 2.63, "PBEsol": 2.91}, "work_function_with_the_species_in_r²SCAN_eV": 2.16}, "lines": [{"line": "N 1s", "atom": "N1", "which_is": "N in NH3, bonded to 3 H, and to Ti of the surface", "atoms_like_it_with_itself": 1, "bond_lengths_ang": {"H": [1.01, 1.01, 1.01], "surface Ti": [2.28]}, "height_over_the_clean_face's_outermost_heavy_atom_ang": 2.2, "binding_energy_eV": {"r²SCAN": 400.8, "RPBE": 400.67, "PBEsol": 400.68}, "shifts": [{"from": "the substrate's own line", "eV": {"r²SCAN": 3.59, "RPBE": 3.45, "PBEsol": 3.25}, "initial-state_part_in_r²SCAN_eV": 1.84, "final-state_part_in_r²SCAN_eV": 1.75}, {"from": "free NH3's N bonded to 3 H", "eV": {"r²SCAN": -2.01, "RPBE": -2.23, "PBEsol": -1.93}, "initial-state_part_in_r²SCAN_eV": 1.58, "final-state_part_in_r²SCAN_eV": -3.59}], "in_r²SCAN": {"bader_charge_without_and_with_the_hole_e": [-1.26, -1.51], "species'_gain_of_bader_electrons_with_the_hole": 0.88, "correction_for_the_hole's_images_already_included_eV": -0.02}}, {"line": "Ti 2p3/2", "atom": "Ti2", "which_is": "surface Ti bonded to 5 N, and to N of the species", "atoms_like_it_with_itself": 1, "bond_lengths_ang": {"N": [2.08, 2.12, 2.13, 2.13, 2.13], "species N": [2.28]}, "height_over_the_clean_face's_outermost_heavy_atom_ang": -0.1, "binding_energy_eV": {"r²SCAN": 454.88, "RPBE": 454.87, "PBEsol": 454.87}, "shifts": [{"from": "the substrate's own line", "eV": {"r²SCAN": 0.15, "RPBE": 0.12, "PBEsol": 0.11}, "initial-state_part_in_r²SCAN_eV": 0.24, "final-state_part_in_r²SCAN_eV": -0.09}], "in_r²SCAN": {"bader_charge_without_and_with_the_hole_e": [1.87, 1.49], "correction_for_the_hole's_images_already_included_eV": 0.0}}], "agreement_of_the_functionals": {"shifts_whose_sign_they_agree_on": 3, "shifts_whose_sign_they_disagree_on": 0, "their_mean_span": "0.22 eV, or 12% of the shifts' mean size"}, "clean_face's_top_atoms'_binding_energies_in_r²SCAN_eV": ["N bonded to 5 Ti, 0.0 Å deep: 396.83", "Ti bonded to 5 N, 0.2 Å deep: 454.80", "N bonded to 6 Ti, 2.2 Å deep: 397.44", "Ti bonded to 6 N, 2.2 Å deep: 454.55"], "structure": {"about": "In Å, with z along the outward normal. The atoms with lines are numbered, and the rest of the species and the slab's nearest atoms follow.", "cell_ang": [[10.77, 0.0, 0.0], [0.0, 10.77, 0.0], [0.0, 0.0, 20.0]], "atoms": ["N1 0.00 0.00 0.00", "Ti2 0.00 -0.05 -2.28", "H -0.68 -0.64 0.40", "H 0.91 -0.23 0.38", "H -0.23 0.94 0.30", "N 0.00 -0.05 -4.36", "N 0.42 -2.13 -2.22", "N 2.09 0.37 -2.22", "N -2.08 -0.46 -2.22", "N -0.42 2.04 -2.22", "Ti -2.05 -0.46 -4.37", "Ti -0.41 2.01 -4.37", "Ti 0.41 -2.10 -4.37", "Ti 2.05 0.37 -4.37", "Ti 1.66 2.45 -2.38", "Ti 2.49 -1.71 -2.38", "Ti -2.49 1.62 -2.38", "Ti -1.66 -2.54 -2.38"]}, "run_times": ["the ground state of a slab in VASP, in PBEsol and then RPBE and then r²SCAN (108 atoms): 2,822 s on 16 vCPUs (Intel Xeon).", "a core hole of a slab in VASP, in PBEsol and then RPBE and then r²SCAN, 2 runs (108 atoms): 1,898 to 5,452 s each on 16 vCPUs (AMD EPYC)."]}